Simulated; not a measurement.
{"property": "binding energies and charge levels of a defect pair", "host": "4H-SiC", "formula": "SiC", "space_group": "P6_3mc", "defect": "Ga on a site of Si next to P on a site of C", "symbol": "Ga_Si–P_C", "method": "The defects' values and the gaps are calculated by DFT, and not measured. The main ones are the hybrid HSE06's, with r²SCAN's beside them where those were obtained. The program is the DFT code, a plane-wave PAW code, at 420 eV, with one mean-value k-point in each supercell. In every functional the cell is held at r²SCAN's lattice, and the host's sites and the distances between them are r²SCAN's. At each charge r²SCAN relaxed many starts in the small cell (sites, bonds made or broken, spins and random moves), and the best of those in the main cell. HSE06 then relaxed the best few at the charges that might be stable, with further starts where a carrier might settle on one atom. In the main cell the lowest states' energies add r²SCAN's change from that k-point to a 2×2×2 mesh. Charged cells have Kumagai and Oba's correction (Phys. Rev. B 89, 195205), by our own code, with the static permittivity. Band edges are the perfect crystal's in the same functional, a hybrid's from a coarse mesh plus r²SCAN's change to a fine one, and they aren't shifted to the measured gap. As a check of the size, r²SCAN's lowest structures were relaxed again in the large cell. There is no spin–orbit coupling, dispersion term or vibrational energy. Each run's spin is collinear and fixed. Open shells with no net spin were tried only on dangling bonds in a covalent crystal, or where some moments had turned over by themselves. Holes on separate anions were mostly tried only with parallel spins, so their net spin is undecided.", "known_error": "Against 60 measured levels of pairs, most of them in Si and none a deep one in an oxide, this method's HSE06 missed by 0.09 eV on average and by at most 0.42, so close levels or spins may be in the wrong order, and 14 of the 60 came out metastable or at or beyond a band's edge. Against 18 measured binding energies HSE06 missed by 0.21 eV on average and by at most 0.74, nearly always binding too strongly. Other functionals' values weren't checked against measurements. Levels in wide-gap oxides and nitrides are probably less sure, since they move with the share of exact exchange. The large cell moved about 95% of r²SCAN's levels and bindings by 0.09 eV or less, though it tends to move a layered host's further. Searching 61 defects again, with three times the random moves, found a lower state in HSE06 for 5 of them, by 0.2 to 0.5 eV, and at 7 of 183 stable charges.", "definitions": "The two parts are nearest neighbours of their kinds of site, and an interstitial lies beside its partner or on an atom beside it. A binding energy is the separate parts' energy less the pair's, so it's positive where they attract. At a fixed charge the parts share it in the cheapest way that their counted states allow, which may leave a hole (h⁺) or an electron (e⁻) to the crystal. At a given Fermi level each has its own stable charge, and electrons come and go at that level. A neutral defect is the lowest of its neutral state and its charged ones with their carriers given to the crystal, at the band's edge or self-trapped. Each charge has the lowest sites, shape and spin that were found for it, so a level may join states on unlike sites. Levels are thermodynamic. Stable charges, structures and unlabelled values are HSE06's. A level at or just beyond an edge is of a localised state, and may lie inside the real gap, above all where HSE06's is too narrow. Another functional's values are for the same charges, from its own valence band, and may lie outside its own gap. They're left out where no such state was obtained in it, or its lowest isn't counted. A state isn't counted if a carrier has over 30% of its weight spread on the far half of the atoms, so shallow, hydrogen-like levels are missing, and such a donor or acceptor shows as charged across the gap. Nor is one in which the host breaks down at an extreme charge, by joining its anions with more holes than the parts bring or by further atoms leaving their sites, though most that have a milder charge's shape do count, as do most pairs with v_O at +2. Such states weren't searched in full. A state's energy is its cell's less the perfect cell's, with its electrons exchanged at the valence band's top and no reservoir for its atoms. Its nearest atoms are in Å from its middle. An atom's moment is the spin in its share of the cell, which can be a neighbour's dangling bond's. A small v is a vacancy.", "notes_with_values_in_HSE06_unless_they_name_another_method": [], "band_gap_eV": {"HSE06": 3.14, "r2SCAN": 2.6}, "binding_energies": {"at_fixed_charge": [{"reaction": "Ga_Si(-1) + P_C(+1) → Ga_Si–P_C(0)", "binding_eV": {"HSE06": 0.55, "r2SCAN": 0.55, "r2SCAN_in_the_large_cell": 0.56}}], "by_fermi_level_in_HSE06": [{"fermi_level": "the valence band's top", "reaction": "Ga_Si(0) + P_C(+1) + e⁻ → Ga_Si–P_C(0)", "binding_eV": {"HSE06": 0.32}}, {"fermi_level": "mid-gap", "reaction": "Ga_Si(-1) + P_C(+1) → Ga_Si–P_C(0)", "binding_eV": {"HSE06": 0.55}}, {"fermi_level": "the conduction band's bottom", "reaction": "Ga_Si(-1) + P_C(+1) → Ga_Si–P_C(0)", "binding_eV": {"HSE06": 0.55}}], "between_neutral_defects_in_HSE06": {"binding_eV": {"HSE06": 3.46}, "with_their_carriers_in_the_crystal": ["P_C(+1)"]}, "further_apart_in_r2SCAN": {"charge": 0, "about": "Some pairings beyond nearest neighbours, on the nearest pair's kinds of site, each relaxed once at its spin, with no search. A negative energy means that it's bound more strongly.", "pairings": [{"sites_apart_Å": 3.61, "energy_above_the_nearest_pair_eV": {"r2SCAN": 0.11}}]}}, "stable_charges_in_HSE06": [0], "charge_transition_levels": [], "levels_at_or_just_beyond_an_edge_in_HSE06": [{"transition": "(+1/0)", "above_valence_band_eV": {"HSE06": -0.07}, "below_conduction_band_in_HSE06_eV": 3.21}], "parts_alone": {"Ga_Si": {"stable_charges_in_HSE06": [0, -1], "charge_transition_levels": [{"transition": "(0/-1)", "above_valence_band_eV": {"HSE06": 0.23, "r2SCAN": 0.11}, "below_conduction_band_in_HSE06_eV": 2.91}]}, "P_C": {"stable_charges_in_HSE06": [1], "charge_transition_levels": []}}, "states": [{"method": "HSE06, with r²SCAN's change to the finer mesh in its energy", "charge": 2, "stable_for_fermi_levels_eV": null, "net_spin_μB": 0, "structure": "One Ga lies 0.32 Å from a 4-fold site of Si, with 3 C at 1.94 to 1.96 Å and 1 P at 2.27 Å. One P lies on a 4-fold site of C, with 3 Si at 2.14 to 2.15 Å and 1 Ga at 2.27 Å. Those two atoms are 2.27 Å apart.", "energy_eV": {"HSE06": -3648.874}, "of_which_Kumagai_Oba_correction_eV": 0.73}, {"method": "HSE06, with r²SCAN's change to the finer mesh in its energy", "charge": 1, "stable_for_fermi_levels_eV": null, "net_spin_μB": 1, "structure": "One Ga lies 0.32 Å from a 4-fold site of Si, with 3 C at 1.94 to 1.99 Å and 1 P at 2.25 Å. One P lies on a 4-fold site of C, with 3 Si at 2.14 to 2.16 Å and 1 Ga at 2.25 Å. Those two atoms are 2.25 Å apart. Its largest moments, in μB, are 0.19 on C and 0.18 on P.", "energy_eV": {"HSE06": -3649.331}, "of_which_Kumagai_Oba_correction_eV": 0.246}, {"method": "HSE06, with r²SCAN's change to the finer mesh in its energy", "charge": 0, "stable_for_fermi_levels_eV": [0.0, 3.14], "net_spin_μB": 0, "structure": "One P lies on a 4-fold site of C, with 3 Si at 2.13 Å and 1 Ga at 2.21 Å. One Ga lies 0.30 Å from a 4-fold site of Si, with 3 C at 1.96 to 1.97 Å and 1 P at 2.21 Å. Those two atoms are 2.21 Å apart.", "energy_eV": {"HSE06": -3649.403}, "of_which_Kumagai_Oba_correction_eV": 0, "nearest_atoms": ["P 0.00 1.03 -0.38", "Ga 0.00 -1.03 0.38", "C 1.66 -1.73 -0.40", "C -1.66 -1.74 -0.39", "C 0.00 -0.78 2.33", "Si -1.73 2.02 0.36", "Si 1.74 2.02 0.36", "Si 0.00 1.02 -2.52"], "next_state_found": {"method": "HSE06, with r²SCAN's change to the finer mesh in its energy", "higher_by_eV": {"HSE06": 0.11}, "net_spin_μB": 0, "structure": "One Ga lies 0.31 Å from a 4-fold site of Si, with 3 C at 1.96 Å and 1 P at 2.21 Å. One P lies on a 4-fold site of C, with 3 Si at 2.13 Å and 1 Ga at 2.21 Å. Those two atoms are 2.21 Å apart."}}], "search": {"charges_tried": [-2, -1, 0, 1, 2, 3, 4], "r2SCAN_relaxations_in_the_small_cell": 260, "r2SCAN_relaxations_in_the_main_cell": 19, "HSE06_relaxations": 10}, "host_crystal": {"lattice": "relaxed in r²SCAN", "primitive_cell_Å": ["3.0775 0.0000 0.0000", "-1.5388 2.6652 0.0000", "0.0000 0.0000 10.0765"], "atoms_Å": ["Si 0.0000 0.0000 10.0762", "Si 0.0000 0.0000 5.0380", "Si 0.0000 1.7768 2.5194", "Si 1.5388 0.8884 7.5577", "C 0.0000 0.0000 1.8885", "C 0.0000 0.0000 6.9268", "C 0.0000 1.7768 4.4143", "C 1.5388 0.8884 9.4526"], "static_permittivity_in_r2SCAN_xx_yy_zz": [9.7, 9.7, 10.4], "supercells": {"small": {"atoms": 96, "nearest_image_Å": 10.7}, "main": {"atoms": 160, "nearest_image_Å": 12.3, "matrix": [[0, 4, 0], [2, -1, -1], [-5, -2, 0]], "k_point": [0.188, 0.145, 0.25]}, "large": {"atoms": 320, "nearest_image_Å": 15.9}}}, "run_times": ["search of many r²SCAN relaxations, four at a time, in the small cell, 11 runs (96 atoms): 320 to 829 s each on 16 vCPUs (AMD EPYC).", "r²SCAN relaxation, in the main cell, 21 runs: 28 to 87 s each on 8 vCPUs (AMD EPYC).", "HSE06 band edges, in the primitive cell (8 atoms): 8 s on 32 vCPUs (AMD EPYC).", "r²SCAN band edges, in the primitive cell, 2 runs (8 atoms): 6 to 10 s each on 32 vCPUs (AMD EPYC).", "HSE06 relaxation, in the main cell, 11 runs: 5 to 11 s each on one H100.", "r²SCAN single point, in the main cell on 2×2×2 k-points, 20 runs: 35 to 89 s each on 16 vCPUs (AMD EPYC).", "r²SCAN single point, in the main cell, 9 runs: 24 to 63 s each on 8 vCPUs (AMD EPYC).", "r²SCAN relaxation, in the large cell: 31 s on 32 vCPUs (AMD EPYC).", "r²SCAN relaxation, in the large cell, 2 runs: 4 to 6 s each on one H100."]}